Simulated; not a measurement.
{"formula": "RbCrCl3", "space_group": "P-1", "property": "lattice thermal conductivity", "of": {"temperature_K": 600}, "method": {"name": "the phonons' Boltzmann equation with three-phonon, four-phonon and isotope scattering but none by spins, and wave-like tunnelling between branches, on forces from r²SCAN+U+rVV10", "program": "The DFT code, phono3py 4.13 and FourPhonon 1.3, with our own scripts for the force constants", "known_error": "In our tests near 300 K, some in PBEsol, crystals that were too anharmonic for this method or had imaginary modes came out at 0.3 to 4 times the measured value."}, "notes": ["The crystal is taken as perfectly ordered, and any mixing of its elements on one kind of site, as in a solid solution, would usually lower the conductivity, and greatly if their masses differ widely.", "The forces are those of the antiferromagnetic state that was calculated, at 0 K. Heat that the spins carry is left out, and so is their scattering of phonons. That scattering would lower the lattice's part, above all where the spins are disordered. In our test at 300 K, MnF₂, MnO and MnTe, and NiO and Fe₂O₃ with a U, came out at 0.7 to 1.4 times their measured conductivities, but Cr₂O₃ at 3.4 times.", "An element's sites are numbered in the order in which the structure lists them.", "Wavevectors q are in the reciprocal axes of the conventional cell.", "The remaining notes are on the crystal's structure and ground state.", "In our tests on five chlorides and bromides, the gap in r²SCAN with a U was up to 1.5 eV too narrow.", "r²SCAN+U+rVV10 can choose the wrong magnetic order, or give one to a crystal that really has none.", "With a U, an order of the d orbitals can distort a crystal far more than it really does."], "caution": "Some of these results are doubtful; see the notes after them.", "structure": {"cell": {"a": 6.209, "b": 6.907, "c": 6.92, "alpha": 61.02, "beta": 89.94, "gamma": 87.79}, "sites": [["Rb", "2i", 0.246, 0.6665, 0.6636], ["Cr", "1a", 0, 0, 0], ["Cr", "1d", 0.5, 0, 0], ["Cl", "2i", 0.1975, 0.165, 0.6652], ["Cl", "2i", 0.2419, 0.1585, 0.1563], ["Cl", "2i", 0.3103, 0.6648, 0.1636]], "relaxed_in": "r²SCAN+U+rVV10 (U = 1 eV on Cr)", "starting_structure": "a calculated one from the Materials Project"}, "values": {"conductivity_W_per_m_K": null}, "ground_state": {"method": "r²SCAN+U+rVV10", "program": "dft", "energy_above_hull_meV_per_atom": 0, "magnetic_order": "antiferromagnetic"}, "notes_on_the_results": {"notes": ["The conductivity isn't settled, since in displacements as large as thermal motion's at 600 K the cubic forces are 35.0% of the harmonic ones, and we trust force constants of the lattice at rest only up to 30%. The fitted force constants give no imaginary phonon.", "Its phonons' widths are on average 19.2% of their frequencies, counting none as over 100%, where we trust this perturbation theory only up to 8%. Without four-phonon scattering, whose calculated rates are unsure once they are so high, the mean width would be 12.5%. The solution itself came to 0.43 W/(m K), as a mean over directions. That and the figures below may be far off, and count as no values. In our tests, crystals that were too anharmonic mostly came out at 0.4 to 0.9 times their measured conductivities, but CuI at 4 times. The force constants were fitted to the forces in 70 randomly displaced supercells, with Born charges found by perturbation theory with PBEsol+U, on the crystal as relaxed in that, with a U of 2.8 eV on Cr.", "By direction, the solution came to 0.60 W/(m K) along a, 0.33 along b and 0.34 along c, and its principal values are 0.32, 0.36 and 0.60. The lowest lies 27° from b.", "The heat capacity is 1.58 MJ/(m³ K). In displacements as large as classical thermal motion's, the cubic forces are 35% of the harmonic ones. The strongest bonds set that figure, which says little of a loosely held atom. Over all the modes, most of which carry little heat, the phonons' widths are on average 19.2% of their frequencies, and would be 12.5% without four-phonon scattering. Four-phonon collisions make 29% of the scattering of those that carry the heat.", "Half of the heat is carried by phonons below 32 cm⁻¹, and nine tenths below 138, in a spectrum that reaches 335. Half is carried by free paths of over 1.8 nm, in modes that hold 1.6% of the heat capacity. Half is carried by phonons that are faster than 1.8 km/s, and half by those that live longer than 0.93 ps. These medians follow whichever modes still carry the heat, so more scattering can raise them.", "By frequency, in steps of 50 cm⁻¹ from zero, the shares of the heat are 64, 17, 9, 1, 2 and 3%, with 3% above 300. By branch, counted from the lowest at each wavevector, the first 6 carry 21, 21, 21, 5, 4 and 2%, and the other 24 together 27%.", "These are the 8 modes with the largest shares of the heat on this mesh of 891 wavevectors, each with its number of equivalent wavevectors, its frequency, speed and lifetime, and their joint share: branch 3 at q = (1/11, 0, 0), ×2, 17 cm⁻¹, 3.5 km/s, 6.0 ps, 2.0%; branch 3 at q = (0, 1/9, 0), ×2, 21 cm⁻¹, 3.4 km/s, 5.1 ps, 1.9%; branch 3 at q = (0, 1/9, 1/9), ×2, 22 cm⁻¹, 3.4 km/s, 4.8 ps, 1.9%; branch 3 at q = (0, 0, 1/9), ×2, 21 cm⁻¹, 3.4 km/s, 4.8 ps, 1.8%; branch 1 at q = (0, 0, 1/9), ×2, 9 cm⁻¹, 2.2 km/s, 8.0 ps, 1.3%; branch 2 at q = (1/11, 1/9, 0), ×2, 14 cm⁻¹, 2.3 km/s, 8.1 ps, 1.2%; branch 2 at q = (1/11, 0, 0), ×2, 7 cm⁻¹, 1.7 km/s, 16 ps, 1.2%; branch 1 at q = (0, 1/9, 0), ×2, 9 cm⁻¹, 2.3 km/s, 6.0 ps, 1.1%. The modes nearest Γ also stand for the longer waves that the mesh misses, so their shares, and those of the lowest frequencies, depend on the mesh. The four-phonon rates are sampled at random, so the lifetime and share of a mode that is scattered mostly that way can be far off.", "It would be 23% higher without four-phonon scattering, the same with one isotope of each element, and 1% lower by relaxation times, which treat every collision as resisting the flow. Tunnelling between modes gives 51% of it, or 0.22 W/(m K), which is left out of the shares of the heat above. Our own correction for the longest sound waves, which phono3py's mesh samples poorly, gives 5% of the conductivity. In grains of 100 nm, whose walls scatter every phonon, it is 0.42 W/(m K), or 98% as much. That includes 0.22 W/(m K) of tunnelling, which was calculated again with the walls' scattering added to the modes' widths. Of the heat in those grains, tunnelling aside, half is carried below 35 cm⁻¹ and nine tenths below 153, and the lowest three branches carry 60%. With tunnelling, the conductivity within such a grain is 0.58 W/(m K) along a, 0.32 along b and 0.33 along c. Tunnelling isn't calculated again for the mean values without four-phonon scattering and with one isotope of each element, but is held at 0.22 W/(m K).", "By the fitted force constants, the lowest optical mode at Γ is 43 cm⁻¹, with 95% of its kinetic energy on Rb; and the lowest mode of the waves that double the cell, at q = (0, 1/2, 1/2), is 9 cm⁻¹, moving the atoms mostly along a, with 54% of its kinetic energy on Cl (22% on Cl2 and 16% on Cl1), 27% on Cr (14% on Cr1 and 13% on Cr2) and 19% on Rb. Under 40 cm⁻¹ the fit can be off by tens of cm⁻¹, and can hide a weak instability. A mode can be low because its atoms are heavy, so these shares needn't show which atom is held most loosely.", "At 600 K its phonons are strongly damped. Heat then also shifts their frequencies, which is left out, and can change the value by a third or more.", "In its harmonic spectrum, by frozen waves, a mode at Γ or on the zone's boundary is too soft, beside the calculation's noise, to be sure of its frequency or that it's real.", "The remaining notes are on the crystal's structure and ground state.", "The crystal's relaxation began in space group C2/m with 10 atoms in the primitive cell, and didn't keep that symmetry."]}, "run_times": {"this_property": ["Drawing of randomly displaced supercells: 2 s on 4 vCPUs (AMD EPYC).", "r²SCAN+U+rVV10 single point, 74 runs (spin-polarised): from 24 s (60 atoms, 6 k-points) to 2.7 min (100 atoms, 2×2×2 k-mesh) on 16 vCPUs (AMD EPYC), summing to 89 min.", "PBEsol+U single point, 3 runs (20 atoms, spin-polarised): from 8 s (24 k-points) to 18 s (72 k-points) on 16 vCPUs (AMD EPYC), summing to 35 s.", "PBEsol+U single point, 2 runs (20 atoms, 12 k-points, spin-polarised, light settings): 10 to 13 s each on 4 vCPUs (AMD EPYC).", "PBEsol+U search for the lowest filling of the orbitals, 2 runs (20 atoms, 6 k-points, spin-polarised, light settings): 7 to 8 s each on 4 vCPUs (AMD EPYC).", "PBEsol+U relaxation, 2 runs (20 atoms, spin-polarised): 18 s (24 k-points, 6 steps) and 27 s (18 k-points, 12 steps) on 16 vCPUs (AMD EPYC).", "PBEsol+U single point with band energies, 3 runs (20 atoms, 72 k-points, spin-polarised): from 22 s (bands at 15 k-points) to 41 s (bands at 105 k-points) on 16 vCPUs (AMD EPYC), summing to 95 s.", "PBEsol+U DFPT permittivity and Born charges with their ground state (20 atoms, 32 k-points, further k-points of its own for the field's response, spin-polarised): 60 s on 16 vCPUs (AMD EPYC).", "phono3py and FourPhonon, phonon Boltzmann transport with three-phonon scattering and randomly sampled four-phonon processes, after a fit of force constants to given forces (10 atoms, 891 three-phonon q-points): 8.3 min on 16 vCPUs (Intel Xeon).", "Together these used 27 vCPU-hours."]}}